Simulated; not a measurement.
{"formula": "MoAs2O7", "space_group": "P2_1/c", "property": "band gap under pressure", "method": {"name": "r²SCAN+U+rVV10 (U = 2.7 eV on Mo), from cells of slightly less and more volume with the shape and atoms relaxed, at 0 K", "program": "dft", "known_error": "In our tests of r²SCAN on nine mostly stiff crystals without moments, the gap's dE/d ln V was on average 1.0 eV from the measured one and its dE/dP 7 meV per GPa, though a soft crystal's error per GPa can be many times that."}, "notes": ["Its molecules, chains or layers are only weakly bound to one another, so the modulus, and any slope per GPa, is rough.", "The remaining notes are on the crystal's structure and ground state.", "In our tests on oxides, the gap in r²SCAN with a U missed measured ones by 0.5 eV on average, and was about as often too wide as too narrow."], "caution": "Some of these results are doubtful; see the notes after them.", "structure": {"cell": {"a": 7.682, "b": 4.54, "c": 16.697, "beta": 107.09}, "sites": [["Mo", "4e", 0.0652, -0.0001, 0.4007], ["As", "4e", 0.2347, 0.5397, 0.5582], ["As", "4e", 0.3974, 0.5544, 0.2864], ["O", "4e", 0.016, 0.2194, 0.6835], ["O", "4e", 0.0988, 0.2414, 0.525], ["O", "4e", 0.1585, 0.7469, 0.6254], ["O", "4e", 0.2164, 0.2263, 0.3763], ["O", "4e", 0.2516, 0.745, 0.4766], ["O", "4e", 0.4423, 0.1829, 0.2666], ["O", "4e", 0.4446, 0.0915, 0.106]], "relaxed_in": "r²SCAN+U+rVV10 (U = 2.7 eV on Mo)", "starting_structure": "a measured one from the Crystallography Open Database"}, "values": {"gap_slope_with_pressure_meV_per_GPa": -14.5, "gap_slope_with_log_volume_eV": 0.43, "least_direct_gap_slope_with_log_volume_eV": 1.68, "hydrostatic_bulk_modulus_GPa": 29.4}, "ground_state": {"method": "r²SCAN+U+rVV10", "program": "dft", "energy_above_hull_meV_per_atom": 30, "band_gap_eV": 2.97, "magnetic_order": "none"}, "notes_on_the_results": {"notes": ["With 2% less and more volume (steps of 0.02 in ln V), and the shape and atoms relaxed, the pressure changes by +0.65 and −0.53 GPa, which is a bulk modulus of 29.4 GPa. Each 1% of volume changes a by 0.41%, b by 0.23% and c by 0.43%, and the angles too.", "The r²SCAN+U+rVV10 gap changes by −9 meV when squeezed and by +8 meV when stretched, so dE/d ln V is 0.43 eV and dE/dP is −14.5 meV per GPa.", "The least direct gap changes by −35 meV when squeezed and by +32 meV when stretched, so its dE/d ln V is 1.68 eV and its dE/dP is −57.3 meV per GPa.", "A slope of under 1 eV in the volume is within the method's error, so even its sign is unsure.", "The remaining notes are on the crystal's structure and ground state.", "An estimate puts this formula's other structure higher. It rests on a stored DFT result in the DFT code's r²SCAN+U, shifted by a fit to the scale of the DFT code's r²SCAN+U+rVV10. Only the shift depends on a structure that a learned potential relaxed."]}, "run_times": {"this_property": ["r²SCAN+U+rVV10 relaxation in a fixed cell, 9 runs (40 atoms, 70 k-points): from 28 s (1 step) to 84 s (7 steps) on 16 vCPUs (AMD EPYC), summing to 8.4 min.", "r²SCAN+U+rVV10 single point with band energies, 3 runs (40 atoms, 70 k-points, bands at 41 k-points): 27 to 28 s each on 16 vCPUs (AMD EPYC), summing to 82 s.", "Together these used 2.6 vCPU-hours."]}}